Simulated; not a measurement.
{"formula": "RbMn(PO4)2", "space_group": "P-1", "property": "refractive index and optical absorption", "method": {"name": "r²SCAN+U by independent particles, moved to HSE06's gap, without excitons, local fields, phonons or spin–orbit coupling", "program": "dft", "known_error": "We have no test on magnets, and in our tests on 54 other crystals with direct gaps over 1.2 eV, it missed the refractive index measured below the gap by 3% on average."}, "notes": ["HSE06 can hold up moments and open a false gap in a compound that is really a metal, as many with one d electron or a mixed valence are.", "The onsets share the error of HSE06's gap. In our tests on 44 magnetic insulators of 3d metals, HSE06 missed the measured gap, mostly an edge of absorption, by 0.7 eV on average, and was usually too wide.", "Coordinates of k are in the reciprocal axes of the conventional cell.", "The remaining notes are on the crystal's structure and ground state.", "In our tests on oxides, the gap in r²SCAN with a U missed measured ones by 0.5 eV on average, and was about as often too wide as too narrow.", "r²SCAN+U can choose the wrong magnetic order, or give one to a crystal that really has none."], "caution": "Some of these results are doubtful; see the notes after them.", "structure": {"cell": {"a": 4.713, "b": 4.751, "c": 8.533, "alpha": 87.01, "beta": 88.11, "gamma": 60.48}, "sites": [["Rb", "1a", 0, 0, 0], ["Mn", "1b", 0, 0, 0.5], ["P", "2i", 0.3515, 0.35, 0.3106], ["O", "2i", 0.0698, 0.679, 0.3594], ["O", "2i", 0.3186, 0.693, 0.6376], ["O", "2i", 0.3226, 0.0595, 0.3915], ["O", "2i", 0.337, 0.3174, 0.1374]], "relaxed_in": "r²SCAN+U (U = 1.7 eV on Mn)", "starting_structure": "a calculated one from the Open Quantum Materials Database"}, "values": {"refractive_index_at_long_wavelengths": 2.73, "electronic_permittivity": 7.44, "refractive_index_at_589_nm": 1.8, "refractive_index_at_589_nm_by_polarisation": {"at 28° from c": 1.16, "at 14° from a": 2.02, "at 39° from b": 2.09}, "birefringence_at_long_wavelengths": 1.524, "birefringence_at_589_nm": 0.926, "abbe_number": null, "onset_of_direct_absorption_at_1_per_μm_eV": 0.69, "onset_above_band_gap_eV": 0.02, "onset_of_direct_absorption_at_10_per_μm_eV": 0.87, "direct_absorption_at_589_nm_per_μm": 0.59, "efficiency_of_an_ideal_solar_cell_0.5_μm_thick_by_direct_absorption_percent": 20.9}, "ground_state": {"method": "r²SCAN+U", "program": "dft", "energy_above_hull_meV_per_atom": 92, "magnetic_order": "ferromagnetic"}, "notes_on_the_results": {"notes": ["Every transition is moved up by 0.48 eV, which makes the least direct gap 0.69 eV, as in HSE06. The band gap in HSE06 is 0.67 eV, and without phonons nothing is absorbed between the two.", "The transition across r²SCAN+U's least direct gap, at the zone-boundary point k = (0, 0, 0.5), is weak: its Kane energy 2|p|²/m is 0.13 eV, as a mean over polarisations. No transition at that point up to 3.0 eV higher has a mean Kane energy of 1 eV.", "Some polarisation reaches 1 per μm at 0.69 eV, and at 0.89 eV all of them do, a spread of 0.20 eV. The first polarisation lies at 45° from c and the last at 46° from b, 89° apart.", "Up to 8 eV, the mean ε₂, smoothed by 0.1 eV, has 5 peaks, of which the lowest in energy and the most prominent are 14 at 1.0 eV, 1.5 at 1.7 eV, 3.4 at 3.0 eV and 4.0 at 4.3 eV.", "Light of 589 nm lies above the direct gap, so the index there is the real part of a complex one, which we haven't tested and which can change fast with the wavelength. The mean index rises by 0.5437 from 656 to 486 nm, for an Abbe number of 1.5, which doesn't count, since the crystal absorbs at or near those wavelengths.", "Sunlight (AM1.5G) offers 61.1 mA/cm² above the band gap of 0.67 eV, of which a film 500 nm thick on a mirror, with no reflection at its front, absorbs 58.0. With only the radiative loss of a perfect absorber with that gap, a film's efficiency would be 20.9%. That is as uncertain as the absorption near the edge.", "The shift exceeds the gap that it corrects, so the strength of the absorption near the edge is uncertain. Where that absorption is strong, the index is uncertain too, even at long wavelengths. In a magnet one shift for all transitions is crude, and those within an ion's own shell, which colour many such crystals, are missing.", "The remaining notes are on the crystal's structure and ground state.", "The crystal's relaxation began in space group P-3 with 12 atoms in the primitive cell, and didn't keep that symmetry."]}, "run_times": {"this_property": ["HSE06 single point with band energies, 3 runs (12 atoms, 60 k-points, spin-polarised): from 33 s (bands at 10 k-points) to 52 s (bands at 7 k-points) on 16 vCPUs (Intel Xeon), summing to 2.0 min.", "PBEsol+U single point, 6 runs (12 atoms, 18 k-points, spin-polarised): 5 to 9 s each on 4 vCPUs (Intel Xeon), summing to 46 s.", "PBEsol+U search for the lowest filling of the orbitals (12 atoms, 18 k-points, spin-polarised, light settings): 10 s on 4 vCPUs (Intel Xeon).", "r²SCAN+U single point with independent-particle optics (12 atoms, 256 k-points, 84 bands, k·p interpolation between the k-points, spin-polarised): 54 s on 16 vCPUs (Intel Xeon).", "r²SCAN+U single point with independent-particle optics (12 atoms, 256 k-points, 1 k-point for the optics, 20 empty bands, spin-polarised): 65 s on 16 vCPUs (Intel Xeon).", "Together these used 67 vCPU-minutes."]}}